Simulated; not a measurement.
{"formula": "ZnTiSb2O6", "space_group": "P1", "property": "band gap", "method": {"name": "HSE06, without phonons or spin–orbit coupling, but for the values that name the coupling", "program": "dft", "known_error": "In our tests on 25 oxides of early transition metals to which it gave 2 to 4 eV, HSE06 missed the measured gap, mostly an edge of absorption, by 0.4 eV on average, and was usually too wide."}, "notes": ["The change that spin–orbit coupling makes to the gap is from HSE06 made self-consistent with it.", "Coordinates of k are in the reciprocal axes of the conventional cell."], "structure": {"cell": {"a": 5.383, "b": 5.403, "c": 5.868, "alpha": 116.13, "beta": 113.65, "gamma": 91.84}, "sites": [["Zn", "1a", 0, 0, 0], ["Ti", "1a", 0.4858, 0.4484, 0.9703], ["Sb", "1a", 0.3461, 0.7213, 0.5621], ["Sb", "1a", 0.8652, 0.3061, 0.5548], ["O", "1a", 0.1335, 0.2289, 0.8601], ["O", "1a", 0.1585, 0.258, 0.4075], ["O", "1a", 0.178, 0.6877, 0.8367], ["O", "1a", 0.6268, 0.1341, 0.8705], ["O", "1a", 0.6402, 0.6235, 0.3508], ["O", "1a", 0.6665, 0.6425, 0.8399]], "relaxed_in": "r²SCAN", "starting_structure": "a calculated one from the Alexandria database"}, "values": {"band_gap_eV": 3.81, "gap_type": "indirect", "valence_top_at": "zone-boundary point k = (0.5, −0.5, 0)", "conduction_bottom_at": "zone-boundary point k = (0, 0, 0.5)", "least_direct_gap_eV": 3.88, "least_direct_gap_at": "zone-boundary point k = (0, 0.5, 0)", "band_gap_with_spin_orbit_eV": 3.78, "least_direct_gap_with_spin_orbit_eV": 3.86}, "ground_state": {"method": "r²SCAN", "program": "dft", "energy_above_hull_meV_per_atom": 77, "band_gap_eV": 2.97, "band_gap_with_spin_orbit_eV": 2.95, "magnetic_order": "none"}, "run_times": {"this_property": ["HSE06 single point with band energies, 2 runs (10 atoms): 15 s (3×3×3 k-mesh, bands at 4 k-points) and 47 s (80 k-points, bands at 5 k-points) on 16 vCPUs (AMD EPYC).", "HSE06+SOC single point with band energies (10 atoms, 3×3×3 k-mesh, bands at 4 k-points): 1.7 min on 16 vCPUs (AMD EPYC).", "Together these used 43 vCPU-minutes."]}}